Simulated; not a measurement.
{"formula": "CsLuS2", "space_group": "P6_3/mmc", "property": "orbital make-up of the electronic states", "method": {"name": "r²SCAN+rVV10, with Löwdin's projections of the states", "program": "our DFT code", "known_error": "In our tests on 61 crystals, our DFT code and VASP agreed within 0.05 eV on a centre and 1 point on a share nine times in ten, but another choice of orbitals often changes a share by 10 to 60% of itself, and typically moves a centre by 0.1 eV, or by 0.3 for an early metal's d and 0.7 for a metal's p."}, "notes": ["Our DFT code projects the states on free atoms' orbitals, made orthogonal by Löwdin's method, and our own script averages over energy, so counts and shares are approximate.", "A shell's centre is the mean energy of the middle 80% of its filled states, over all its element's atoms, and its marks are the means around their 10% and 90% points. Its count includes its share of the bonds, so a formally empty shell has one too.", "Energies are from the valence-band top, and states are counted down to −12 eV, or −17 for Cs 5p, Lu 5d and S 3p. A shell may have gaps between its marks, so its centre is a mean and needn't be a level. Weight in a distant band can pull a mark far out, and the centre too.", "The shares of the highest filled and the lowest empty state are means over any states that are degenerate with them. Those within 0.3 eV can differ, since a flatter band nearby can outweigh that state.", "The rest of the states lies in shells that aren't named, such as most elements' outer s, or in no orbital, as between the atoms. At the lowest empty state it is so large that the named shells are a poor description. Most metals' empty p shells aren't projected on, so their neighbours' counts and shares take in part of that weight.", "The empty d shell of Cs isn't projected on, so the other atoms' shares take in part of that weight.", "The d shell of Lu is wide enough to take in part of the neighbours' states, so its weight in the filled states can be too high.", "r²SCAN puts Lu's filled 4f levels too high, so their centre is too shallow.", "These states are calculated without spin–orbit coupling, which would split Cs 5p and Lu 4f.", "The remaining notes are on the crystal's structure and ground state.", "The gap in r²SCAN+rVV10 is typically 20 to 30% too narrow, by our tests."], "values": {"filled_shells": {"Cs 5p": {"electrons_per_atom": 5.9, "centre_eV": -8.17, "lower_mark_eV": -8.9, "upper_mark_eV": -7.7}, "Lu 5d": {"electrons_per_atom": 1.8, "centre_eV": null, "lower_mark_eV": null, "upper_mark_eV": -1.2}, "Lu 4f": {"electrons_per_atom": 14.0, "centre_eV": -3.54, "lower_mark_eV": -3.6, "upper_mark_eV": -3.5}, "S 3p": {"electrons_per_atom": 4.9, "centre_eV": -1.58, "lower_mark_eV": -2.9, "upper_mark_eV": -0.5}}, "shares_within_0.3_eV_of_the_valence_band_top_percent": {"S 3p": 92, "Lu 4f": 2, "Lu 5d": 2, "the rest": 4}, "shares_within_0.3_eV_of_the_conduction_band_bottom_percent": {"Lu 5d": 56, "S 3p": 5, "the rest": 39}, "shares_of_the_highest_filled_state_percent": {"S 3p": 96, "Lu 4f": 2, "the rest": 2}, "shares_of_the_lowest_empty_state_percent": {"Lu 5d": 56, "S 3p": 4, "the rest": 41}}, "structure": {"cell": {"a": 3.97, "c": 15.961}, "sites": [["Cs", "2c", "1/3", "2/3", 0.25], ["Lu", "2a", 0, 0, 0], ["S", "4f", "1/3", "2/3", 0.5902]], "relaxed_in": "r²SCAN+rVV10", "starting_structure": "a calculated one from the Materials Project"}, "ground_state": {"method": "r²SCAN+rVV10", "program": "our DFT code", "energy_above_hull_meV_per_atom": 0, "magnetic_order": "none"}, "notes_on_the_results": {"notes": ["Part of Lu 5d lies far down, among the s bands, which pull its lower mark down to −11.4 eV, and can pull its centre too, which comes out at −3.39 eV, so neither is given as a value.", "The highest energy at which Cs 5p holds most of the states is −7.57 eV, and the next band begins 3.95 eV above that."]}, "run_times": {"this_property": ["Our DFT code, r²SCAN+rVV10 single point with density of states (8 atoms, 147 k-points, 1,024-point k-mesh for the density of states): 12 s on 16 vCPUs (AMD EPYC)."]}}